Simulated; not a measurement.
{"formula": "CeHBr2", "space_group": "R3m", "property": "magnetic ordering temperature, exchange couplings and magnons", "method": {"name": "r²SCAN+rVV10 fit to collinear orders' energies, with a classical Monte Carlo", "program": "The DFT code and UppASD 6.0.2", "known_error": "Our tests had too few crystals with such spins to give its error."}, "notes": ["These values belong to the calculated collinear order, which may well not be the real one, and another order would have others.", "The couplings are from the energies of collinear orders, with the relaxed crystal held. 14 runs were made, in cells of up to 16 atoms. The k-meshes have 48 to 120 points.", "The Curie–Weiss temperature is much rougher than an ordering temperature, and can have the wrong sign where couplings compete.", "With the same couplings, quantum spins S would have mean-field and Curie–Weiss temperatures (S + 1)/S times as large as these classical ones.", "The remaining notes are on the crystal's structure and ground state.", "r²SCAN leaves the 4f electron of trivalent Ce at the Fermi level, which can make an insulator a metal. A partly filled 4f shell has several states in r²SCAN, and a calculation can end in one that is up to 0.1 eV per atom above the lowest.", "r²SCAN+rVV10 can choose the wrong magnetic order, or give one to a crystal that really has none."], "caution": "Some of these results are doubtful; see the notes after them.", "values": {"neel_temperature_K": null}, "structure": {"cell": {"a": 4.033, "c": 20.999}, "sites": [["Ce", "3a", 0, 0, 0], ["H", "3a", 0, 0, 0.3333], ["Br", "3a", 0, 0, 0.5741], ["Br", "3a", 0, 0, 0.7592]], "relaxed_in": "r²SCAN+rVV10", "starting_structure": "a calculated one from the Open Quantum Materials Database"}, "ground_state": {"method": "r²SCAN+rVV10", "program": "dft", "energy_above_hull_meV_per_atom": 0, "magnetic_order": "antiferromagnetic", "kind_of_order_is_decided_in_this_method": false}, "notes_on_the_results": {"notes": ["The fit is too poor for any of the figures below to be given as a value. Such a misfit comes from couplings of more than two spins, from orbitals that are filled differently in different orders, or from longer couplings than could be fitted.", "They are fitted to E = −Σ J e·e over pairs of unit vectors, so a positive J favours parallel spins. There are 4 couplings, out to 8.1 Å, which take in those of longer bonds. Of the couplings, 1 is too small to tell from none, and taken as none. The fit misses the energies by 15 meV per spin, where those energies span 180 meV per spin. The spins are Ce 1.0 μB, by the orders' net moments. Spin–orbit coupling is left out, and the functional describes the f moments of Ce badly, so what follows may be far from the truth.", "The chief couplings in meV, each with the first atom's number of such neighbours and how their spins lie: Ce–Ce +20.4 (6 at 4.03 Å, 67% opposed), +13.0 (6 at 6.99 Å, 33% opposed), −33.0 (6 at 8.07 Å, 67% opposed).", "All of one atom's couplings add up to: Ce +51.3 meV. In such a sum each counts as positive where it favours this order. In the model, parallel spins lie 25 meV per spin above this order, with the structure held.", "Cooled in UppASD, the model ends in a spiral or canted state, 32 meV per spin below this order. That gain is 55.7% of the cooled state's energy. In that state the Ce–Ce pairs at 8.07 Å that are parallel in this order have a mean cosine of −0.50, and the Ce–Ce pairs at 8.07 Å that are opposed in this order have a mean cosine of −0.50.", "In a classical Monte Carlo (UppASD) the cooled state orders at 145 K, against 449 K in mean field. That state isn't the collinear order that was calculated. In one direction its order has next to no stiffness, since its layers or chains are hardly coupled or since couplings cancel, and a lone layer or chain of such spins never quite orders. So the Monte Carlo's figure is only an estimate: the temperature at which the order spreads across the finite sample that was simulated, or across one of its layers. Whether and where the real crystal orders would depend on its anisotropy and on quantum fluctuations, which are left out. The Curie–Weiss temperature is +7.8 K for these classical spins.", "The remaining notes are on the crystal's structure and ground state.", "The magnetic order is undecided, since the states that were compared may fill their orbitals differently.", "Beside the open 4f shell of trivalent Ce, the gap in r²SCAN+rVV10 usually opens at the 4f levels, and one of this size was typically a third of HSE06's in our tests."]}, "run_times": {"this_property": ["r²SCAN+rVV10 single point, 10 runs (spin-polarised): from 48 s (8 atoms, 120 k-points) to 12 min (16 atoms, 60 k-points) on 16 vCPUs (Intel Xeon), summing to 46 min.", "r²SCAN+rVV10 single point, 4 runs (8 atoms, spin-polarised): from 2.2 min to 3.4 min (both of those: 100 k-points) on 4 vCPUs, summing to 11 min.", "UppASD, classical Heisenberg Monte Carlo temperature scan with the model's ground state (4 spins and 36 couplings per cell, supercells of some thousands of spins): 65 s on 16 vCPUs (Intel Xeon).", "Together these used 13 vCPU-hours."]}}